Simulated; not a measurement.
{"formula": "Hg3CdS4", "space_group": "Pmn2_1", "property": "point defect", "of": {"defect": "interstitial Hg"}, "method": {"name": "HSE06 supercell at one k-point, with the atoms held where r²SCAN+rVV10 left them after a search in PBEsol, and corrected for its size", "program": "VASP 6.6.1, with our DFT code for the band gap and the permittivities, and pydefect 0.10.1 for the correction"}, "notes": ["Charges from +2 to 0 were calculated, in a supercell of 48 atoms whose images lie 9.9 Å apart. There, at one mean-value k-point, away from Γ, VASP relaxed eight defect structures with PBEsol, and then, with r²SCAN+rVV10, the best at each charge that the defect held. A relaxation stops, often at its first step in the second functional, once it is predicted to gain under 4 meV more in the first or 8 meV in the second, and that gain is counted. One that runs out of steps may have up to 50 meV left. The size correction (after Kumagai and Oba) uses a static permittivity of 15.6 to 16.8 by axis, from our DFT code's perturbation theory with r²SCAN. That functional gives this crystal a direct gap of only 0.31 eV, so the permittivity is a rough one, from a coarse k-mesh that avoids the points of high symmetry.", "A shallow level's depth isn't the hybrid's own, since the model takes its mass and permittivity from the study in r²SCAN."], "caution": "Some of these results are doubtful; see the notes after them.", "structure": {"cell": {"a": 8.323, "b": 7.209, "c": 6.791}, "sites": [["Hg", "2a", 0, 0.1672, 0], ["Hg", "4b", 0.2497, 0.3333, 0.4999], ["Cd", "2a", 0, 0.8327, 0.4997], ["S", "2a", 0, 0.1641, 0.6231], ["S", "2a", 0, 0.8332, 0.1262], ["S", "4b", 0.2486, 0.6673, 0.6229]], "relaxed_in": "r²SCAN+rVV10", "starting_structure": "a calculated one from the Alexandria database"}, "values": {"host_band_gap_eV": 0.89, "stable_charges": [2, 1, 0], "further_charges_may_be_stable": true, "transition_levels": [{"charges": "+2/+1", "above_valence_band_eV": 0.87, "below_conduction_band_eV": 0.02, "kind": "shallow donor"}, {"charges": "+1/0", "above_valence_band_eV": 0.89, "below_conduction_band_eV": 0.0, "kind": "shallow donor"}]}, "ground_state": {"method": "r²SCAN+rVV10", "program": "our DFT code", "energy_above_hull_meV_per_atom": 36, "magnetic_order": "none"}, "notes_on_the_results": {"notes": ["VASP then ran HSE06 on three of the defect's structures and on the perfect cell, with the atoms held. Those are the states that were stable in r²SCAN or might become so, and the hybrid hasn't tested any other charge. The valence-band top is the perfect cell's highest level, moved by r²SCAN's step from its k-point to the true top, and the gap of 0.9 eV is HSE06's by our DFT code. These values leave out spin–orbit coupling, which narrows the ground state's gap by 0.04 eV.", "As the Fermi level rises through the gap, the defect's charge goes from +2 to +1, then 0. (+2/+1) is shallow: no deeper state of its electron was found, and a hydrogen-like model with a calculated band mass of 0.076 free-electron masses binds it by roughly 0.016 eV. (+1/0) is shallow: no deeper state of its electron was found, and a hydrogen-like model with a calculated band mass of 0.076 free-electron masses binds it by under 0.01 eV. No negative state was found to be stable in the gap.", "Counting from the valence-band top, the study from r²SCAN+rVV10's energies, in the same gap, has (+2/+1) shallow, about 0.016 eV from the conduction-band bottom by a hydrogen-like model; (+1/0) shallow, under 0.01 eV from the conduction-band bottom by a hydrogen-like model.", "At a charge of +2, it has 3 S at 2.56 to 2.63 Å, 1 Hg at 3.09 Å and 1 Cd at 3.09 Å.", "No run was made at a negative charge, since the search stops where PBEsol shows no level of the defect's own for more electrons, so such a state isn't ruled out.", "Only its likeliest places were calculated, so a lower one may have been missed. With so narrow a gap in r²SCAN the bands are far from parabolic, so the band mass is rough, and so is a shallow level's depth. Only the nearest neighbours are listed, so longer bonds may be left out.", "Another form of this crystal is 1 meV per atom lower, so this one may be unstable to a distortion that this supercell can't hold.", "The remaining notes are on the crystal's structure and ground state.", "In r²SCAN+rVV10, a gap as narrow as this crystal's is often half the real one, or less."], "on_the_method": {"known_error": "This sort of defect wasn't checked systematically, but donors' levels deeper than 0.1 eV were 0.3 eV from measured ones on average, and anion vacancies' 0.5 eV."}}, "run_times": {"this_property": ["Our DFT code, r²SCAN single point, 2 runs (16 atoms): 17 s (24 k-points) and 50 s (96 k-points) on 4 vCPUs (AMD EPYC).", "Our DFT code, r²SCAN single point with band energies (16 atoms, 72 k-points, bands at 93 k-points): 28 s on 16 vCPUs (AMD EPYC).", "Our DFT code, r²SCAN single point with band energies (16 atoms, 72 k-points, bands at 4 k-points): 35 s on 4 vCPUs (AMD EPYC).", "Our DFT code, HSE06 single point (16 atoms, 54 k-points): 2.0 min on 32 vCPUs (AMD EPYC).", "Our DFT code, r²SCAN single point with band energies (16 atoms, 54 k-points, bands at 4 k-points): 30 s on 4 vCPUs (AMD EPYC).", "Our DFT code, r²SCAN DFPT permittivity and Born charges with their ground state (16 atoms, 24 k-points): 4.3 min on 16 vCPUs (AMD EPYC).", "Our DFT code, r²SCAN DFPT Γ-point phonons with their ground state (16 atoms, 24 k-points): 37 min on 16 vCPUs (AMD EPYC).", "pydefect, finite-size charge corrections, 10 runs: 2 to 3 s each on 4 vCPUs, summing to 21 s.", "Its runs, timed or not, include those on the perfect crystal, and the semilocal search for the defect's structures."]}}